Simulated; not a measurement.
{"formula": "CuAl3P2Se2", "space_group": "P-4m2", "property": "point defect", "of": {"defect": "N on Se's site"}, "method": {"name": "HSE06 supercell at one k-point, with the atoms held where r²SCAN left them after a search in PBEsol, and corrected for its size", "program": "VASP 6.6.1, with our DFT code for the band gap and the permittivities, and pydefect 0.10.1 for the correction", "known_error": "Only two deep acceptors' levels were checked, which were 0.06 and 0.13 eV deeper than measured; it binds localised holes less deeply than our study in r²SCAN, by up to 2 eV in the widest gaps."}, "notes": ["Charges from +1 to −1 were calculated, in a supercell of 64 atoms whose images lie 11.0 Å apart. There, at one mean-value k-point, away from Γ, VASP relaxed nine defect structures with PBEsol, and then, with r²SCAN, the best at each charge that the defect held. A relaxation stops, often at its first step in the second functional, once it is predicted to gain under 4 meV more in the first or 8 meV in the second, and that gain is counted. One that runs out of steps may have up to 50 meV left. The size correction (after Kumagai and Oba) uses a static permittivity of 9.1 to 9.2 by axis.", "Only the nearest neighbours are listed, so longer bonds may be left out.", "The remaining notes are on the crystal's structure and ground state.", "r²SCAN puts Cu's and Ag's filled d levels too high, so such a compound's gap is typically 0.6 to 1.1 eV too narrow, and can close."], "structure": {"cell": {"a": 3.891, "c": 11.126}, "sites": [["Cu", "1a", 0, 0, 0], ["Al", "1d", 0, 0, 0.5], ["Al", "2f", 0.5, 0.5, 0.2558], ["P", "2g", 0, 0.5, 0.3773], ["Se", "2g", 0, 0.5, 0.8731]], "relaxed_in": "r²SCAN", "starting_structure": "a calculated one, made by putting other elements into a structure from the Materials Project or the Crystallography Open Database and relaxing it with the learned potential PET-OMat"}, "values": {"host_band_gap_eV": 1.91, "stable_charges": [0, -1], "further_charges_may_be_stable": true, "transition_levels": [{"charges": "0/-1", "above_valence_band_eV": 0.58, "below_conduction_band_eV": 1.33}]}, "ground_state": {"method": "r²SCAN", "program": "our DFT code", "energy_above_hull_meV_per_atom": 6, "magnetic_order": "none"}, "notes_on_the_results": {"notes": ["VASP then ran HSE06 on three of the defect's structures and on the perfect cell, with the atoms held. Those are the states that were stable in r²SCAN or might become so, and the hybrid hasn't tested any other charge. The valence-band top is the perfect cell's highest level, moved by r²SCAN's step from its k-point to the true top, and the gap of 1.9 eV is HSE06's by our DFT code.", "As the Fermi level rises through the gap, the defect's charge goes from 0 to −1. (0/−1) lies 0.58 eV above the valence-band top and 1.33 eV below the conduction-band bottom. No positive state was found to be stable in the gap (but no starting structure put a second hole into the first one's distortion).", "Counting from the valence-band top, the study from r²SCAN's energies, in the same gap, has (0/−1) at 0.70 eV. That study's energy at a charge of 0 isn't plain r²SCAN's, whose self-interaction tends to spread a carrier. The trapped hole's energy is taken from its orbital, as calculated in the same structure without that carrier.", "At a charge of −1, it has 2 Al at 1.84 Å and 2 Cu at 1.98 Å, where Se had 2 Cu at 2.40 Å and 2 Al at 2.42 Å, and lies 0.4 Å off the site. At a charge of 0, with one unpaired electron and 71% of the atoms' spin on two Cu and one N, it has 2 Al at 1.88 Å and 2 Cu at 1.96 Å, where Se had 2 Cu at 2.40 Å and 2 Al at 2.42 Å, and lies 0.4 Å off the site, and 2 Cu atoms have moved 0.7 Å towards the defect's site.", "With self-interaction taken out, the study in r²SCAN traps a hole 0.70 eV from the valence-band top, at a charge of 0. Methods can differ by half an eV or more on such a carrier, even on one structure."]}, "run_times": {"this_property": ["Our DFT code, r²SCAN single point (8 atoms, 50 k-points): 7 s on 4 vCPUs (AMD EPYC).", "Our DFT code, HSE06 single point with band energies (8 atoms, 147 k-points, bands at 3 k-points): 71 s on 16 vCPUs (AMD EPYC).", "Our DFT code, r²SCAN single point with band energies (8 atoms, 128 k-points, bands at 4 k-points): 8 s on 4 vCPUs (AMD EPYC).", "Our DFT code, r²SCAN DFPT Γ-point phonons, permittivity and Born charges with their ground state (8 atoms, 128 k-points, further k-points of its own for the field's response): 35 s on 16 vCPUs (AMD EPYC).", "pydefect, finite-size charge corrections, 15 runs: 2 to 3 s each on 4 vCPUs, summing to 35 s.", "Its runs, timed or not, include those on the perfect crystal, and the semilocal search for the defect's structures."]}}